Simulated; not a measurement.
{"formula": "Mn2Ni9Zn", "space_group": "P4/mmm", "property": "optical response and colour of a metal", "method": {"name": "r²SCAN", "program": "dft", "known_error": "In our tests on 21 metals, its reflectance near 633 nm missed the measured one by 4 percentage points in the median, but by 19 to 28 in copper, TiN and AuAl₂, and in an earlier test by 38 in VN."}, "notes": ["The spectrum is that of independent particles, without local fields or spin–orbit coupling. The free electrons' damping isn't calculated, but taken as 0.1 eV. The transitions between bands are smeared by 0.1 eV, and their lifetimes, which would smooth peaks and dips, are left out.", "A reflectance is a flat surface's at normal incidence, and the colour is that of its mirror reflection in daylight. They and ε are means over polarisations. The film is free-standing and has that mean ε, and the sunlight is AM1.5G. The sphere is far smaller than the wavelength, and a value for a range is a mean over photon energy. The dip is the lowest clear local minimum from 390 to 750 nm, and its place is only rough.", "These are the figures of the magnetic order that is given, and can change much with that order. The plasma energy and colour can be far off if the moments are false.", "The lowest plasmon is taken as the first energy at which ε₁ rises through zero with an ε₂ under 2, or under 5 if that zero is sharp. The strongest peak of energy loss can lie far higher. Over 8 eV ε₁ often grazes zero, so the plasmon can be many eV wide, and another zero could have counted. Its energy hasn't been tested against measurement.", "The remaining notes are on the crystal's structure and ground state.", "r²SCAN can give a metal moments that are too large, or that the real one lacks, and can choose the wrong order."], "values": {"unscreened_plasma_energy_of_free_electrons_eV": 4.95, "least_unscreened_plasma_energy_over_polarisations_eV": 4.59, "polarisation_of_plasmon_and_onset": "across c", "lowest_plasmon_eV": 11.35, "interband_onset_eV": null, "reflectance_percent": {"450 nm": 59, "550 nm": 60, "633 nm": 62, "650 nm": 61}, "permittivity_at_633_nm": {"ε1": -4.8, "ε2": 29}, "dip_in_reflectance": {"wavelength_nm": 740, "reflectance_percent": 57}, "interband_ε2": {"0.5 eV": 56, "0.75 eV": 48, "1 eV": 38, "1.25 eV": 33, "1.5 eV": 23, "2 eV": 27, "3 eV": 15, "5 eV": 6.5}, "plasmonic_quality_−ε1/ε2_at_633_nm": 0.17, "colour_CIELAB": {"L*": 82, "a*": 1, "b*": 1, "C*": 2}, "sunlight_absorbed_by_an_opaque_piece_percent": 35, "daylight_through_a_10_nm_film_percent": 18, "width_of_hyperbolic_range_eV": 0.0, "absorption_of_a_small_sphere_in_water_um2_per_um3": {"400 to 700 nm": 13, "700 to 1350 nm": 4.8}, "mean_interband_ε2_from_800_to_2500_nm": 39}, "structure": {"cell": {"a": 3.549, "c": 10.574}, "sites": [["Mn", "2g", 0, 0, 0.332], ["Ni", "1c", 0.5, 0.5, 0], ["Ni", "2e", 0, 0.5, 0.5], ["Ni", "2h", 0.5, 0.5, 0.3324], ["Ni", "4i", 0, 0.5, 0.1655], ["Zn", "1a", 0, 0, 0]], "relaxed_in": "r²SCAN", "starting_structure": "a calculated one from the Alexandria database"}, "ground_state": {"method": "r²SCAN", "program": "dft", "energy_above_hull_meV_per_atom": 9, "magnetic_order": "ferromagnetic"}, "notes_on_the_results": {"notes": ["The free electrons' plasma energy is 4.95 eV (5.1 across c and 4.6 along c). The plasmon is given for light polarised across c, where the crystal conducts best. That polarisation's ε₁ first rises through zero at 1.74 eV, but with an ε₂ of 25 that is too damped to count as a plasmon. The lowest zero that is sharp, or has little loss, is the plasmon at 11.35 eV.", "For light polarised across c, the ε₂ of the transitions between bands is already over 1 at 0.3 eV, the lowest energy that is looked at, so no onset is given. A clear window, in which it stays under 1 just above the plasmon, is looked for only where the plasmon lies under 5 eV.", "At 633 nm, depending on the polarisation, it reflects 61% across c and 65% along c, a contrast of 3 points by the unrounded values.", "The absorption of a small sphere of it in water has no strong, clear peak between 0.5 and 5 eV, but rises to 74 μm² per μm³ by 5 eV. The sphere's plasmon needs ε₁ near −3.5 and a small ε₂.", "From 1.64 eV to 1.74 eV, ε₁ is negative for one polarisation and positive for another, and that is the widest of several such stretches. But to count as hyperbolic it has to be larger in size than ε₂ in both, and no such range is 0.05 eV wide. Within that stretch it comes nearest at 1.68 eV, where ε is −1.0 + 24i across c and 1.3 + 25i along c."]}, "run_times": {"this_property": ["r²SCAN single point with independent-particle optics (12 atoms, 726 k-points, 363-point k-mesh for the optics, 210 bands, k·p interpolation between the k-points, spin-polarised): 2.0 min on 16 vCPUs (AMD EPYC)."]}}